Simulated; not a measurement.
{"material": "GaN with Y on 8.33% of the cation sites, as a (0001) film at +2% biaxial strain", "wanted": "its permittivity, stiffness and piezoelectric constants", "series": ["GaN with 4 X on cation sites, in a cell of 48 formula units, as a film at +2% strain: the element X changes", "Wurtzites with 4 Y on cation sites, in a cell of 48 formula units, as a film at +2% strain: the host changes", "GaN with 4 Y on cation sites, in a cell of 48 formula units, as a film: the strain changes", "GaN with n Y on cation sites, in a cell of 48 formula units, as a film at +2% strain: the number n changes"], "method": "Plane-wave PAW DFT in our DFT code, at 0 K, in a neutral periodic cell of 48 formula units, Ga44Y4N48, with a smooth cutoff centred at 570 eV (510 in HSE06). Structures were searched with the learned potential PET-MAD, and relaxed on the forces of r²SCAN+rVV10. The cations are in one fixed quasi-random arrangement. The film is a bulk cell with no surfaces, whose plane is held at this strain from the same composition's stress-free wurtzite phase (positive is tensile). Its height is free. Values in r²SCAN, PBEsol and LDA are each relaxed again in that functional, on its own lattice. Gaps are between the last filled and the first empty level on four k-points that include Γ, after a search for lower electronic states, and HSE06's are on the r²SCAN+rVV10 structures. Optical permittivities and Born charges are by perturbation theory, on k-points that our DFT code refines. The ions' harmonic response, the stiffness and the Berry phases are by finite differences on a shifted 2×2×2 k-mesh.", "definitions": "Permittivities are relative and at fixed strain, stiffnesses are at fixed field, and piezoelectric constants are the proper ones. All are those of one domain, with no part from moving walls, hopping defects or a change of phase. Axis 3 is c, from a cation to the anion that it bonds along c, and the tensors are averaged about it. d33f = e33/C33 and e31f = e31 − e33·C13/C33 are a clamped film's, kt² = e33²/(e33² + ε₀·ε33·C33), and the sound speed is the longitudinal one at open circuit. Stiffnesses are the slopes of the stress in the strained state, and C13 is that of σ3. The effective polar frequency is that at which one vibration with all the Born charges' strength would give the ions' part of the permittivity. The shifts are means along axis 3, for a field or a strain along it, and linearity is tested only there. Coordinations are Hoppe's effective ones.", "known_errors": ["Mean errors of r²SCAN+rVV10 against measurements at room temperature, with marks that were set beforehand: undoped wurtzites' stiffness, 5% on 15 values (mark 10%); undoped wurtzites' piezoelectric constants, 17% on 6 values (mark 20%); undoped wurtzites' static permittivity, 8% on 5 values (mark 15%); d33 in wurtzite alloys other than AlScN, 57% on 4 values (mark 30%), which misses; their gain in d33, 37% on 6 changes with doping (mark 50%); wurtzites' optical permittivity, 12% on 11 values (mark 10%) and 37% on 5 changes with doping (mark 50%), which misses.", "For GaN alone, the sizes were off by these amounts: static permittivity +0 to +1% (2 values); stiffness −2 to +5% (5 values); optical permittivity +1% (1 value).", "Most alloys' measured values are films' or resonators', and laboratories differ by up to about half, so that error may not all be the method's. Strained films, GaN's piezoelectric constants and hosts other than AlN, GaN and ZnO weren't checked against measurements.", "Against denser k-meshes, in three alloys, the semilocal permittivities, stiffnesses and e33 moved by 0.2% at most, and the shears' e by under 2%.", "In 8 polar cells VASP, along our DFT code's patterns of shifts, differed on average by 12.6% in the ions' part of ε33, 1.2% in e33 and 0.3% in C33.", "In 12 nitride alloys, the standard deviation between two or three quasi-random arrangements was 0 to 8% in e33, 1 to 12% in d33f and 0 to 5% in ε33."], "phases": {"wurtzite": {"static_permittivity_33": {"r²SCAN+rVV10": 12.04, "r²SCAN": 12.12, "PBEsol": 12.85, "LDA": 12.34}, "static_permittivity_11": {"r²SCAN+rVV10": 10.76, "r²SCAN": 10.86, "PBEsol": 11.37, "LDA": 10.93}, "optical_permittivity_33": {"r²SCAN+rVV10": 5.76, "r²SCAN": 5.75, "PBEsol": 6.32, "LDA": 6.1}, "optical_permittivity_11": {"r²SCAN+rVV10": 5.75, "r²SCAN": 5.74, "PBEsol": 6.27, "LDA": 6.07}, "e33_C_per_m2": {"r²SCAN+rVV10": 1.41, "r²SCAN": 1.35, "PBEsol": 1.41, "LDA": 1.48}, "e31_C_per_m2": {"r²SCAN+rVV10": -0.33, "r²SCAN": -0.29, "PBEsol": -0.32, "LDA": -0.37}, "e15_C_per_m2": {"r²SCAN+rVV10": -0.2, "r²SCAN": -0.17, "PBEsol": -0.19, "LDA": -0.22}, "d33f_pm_per_V": {"r²SCAN+rVV10": 4.66, "r²SCAN": 4.49, "PBEsol": 4.97, "LDA": 4.88}, "e31f_C_per_m2": {"r²SCAN+rVV10": -0.79, "r²SCAN": -0.72, "PBEsol": -0.79, "LDA": -0.86}, "thickness_coupling_kt2_percent": {"r²SCAN+rVV10": 5.8, "r²SCAN": 5.3, "PBEsol": 5.8, "LDA": 6.2}, "C33_GPa": {"r²SCAN+rVV10": 303, "r²SCAN": 300, "PBEsol": 284, "LDA": 304}, "C11_GPa": {"r²SCAN+rVV10": 294, "r²SCAN": 290, "PBEsol": 278, "LDA": 296}, "C12_GPa": {"r²SCAN+rVV10": 111, "r²SCAN": 107, "PBEsol": 104, "LDA": 113}, "C13_GPa": {"r²SCAN+rVV10": 98, "r²SCAN": 95, "PBEsol": 94, "LDA": 101}, "C44_GPa": {"r²SCAN+rVV10": 91, "r²SCAN": 92, "PBEsol": 86, "LDA": 90}, "sound_speed_along_c_km_per_s": {"r²SCAN+rVV10": 7.41, "r²SCAN": 7.38, "PBEsol": 7.19, "LDA": 7.35}, "gap_eV": {"r²SCAN+rVV10": 2.06, "r²SCAN": 2.05, "PBEsol": 1.62, "LDA": 1.84, "HSE06": 2.91}, "lattice_constants_A": {"r²SCAN+rVV10": [3.296, 5.143], "r²SCAN": [3.304, 5.156], "PBEsol": [3.3, 5.151], "LDA": [3.27, 5.104]}, "what_explains_them_in_r²SCAN+rVV10": {"c_over_a": 1.56, "mean_u": 0.3855, "least_and_most_buckling_of_a_column_A": [0.43, 0.63], "volume_per_cation_site_A3": 24.2, "density_g_per_cm3": 5.855, "by_element": {"Ga": {"coordination": 4.0, "bond_A": 1.97, "bader_charge_e": 1.64, "born_charge_11_33_e": [2.68, 2.78], "shift_against_N_pm_per_MV_per_cm": 0.26, "shift_against_N_pm_per_percent_of_strain": 0.94}, "Y": {"coordination": 4.1, "bond_A": 2.226, "bader_charge_e": 2.02, "born_charge_11_33_e": [3.16, 3.57], "shift_against_N_pm_per_MV_per_cm": 0.55, "shift_against_N_pm_per_percent_of_strain": 3.13}, "N": {"coordination": 3.9, "bond_A": 1.979, "bader_charge_e": -1.68, "born_charge_11_33_e": [-2.72, -2.85]}}, "mean_stress_in_the_plane_GPa": 7.2, "effective_polar_frequency_11_33_per_cm": [507, 474], "ions'_part_of_the_permittivity_33": {"linear": 6.28, "between fields of ±1 MV/cm": 6.29}, "with_the_ions_clamped": {"e33_C_per_m2": -0.78, "C33_GPa": 398}, "ions'_part_of_e33_C_per_m2": {"linear": 2.19, "between strains of ±0.5%": 2.19}}}}, "changes": {"from": "GaN with Y on 8.33% of the cation sites, as a (0001) film at 0% biaxial strain", "the wurtzite phase's static permittivity along c": {"r²SCAN+rVV10": 0.47, "r²SCAN": 0.45, "PBEsol": 0.59, "LDA": 0.56, "methods_agree_on_the_sign": "yes"}, "the wurtzite phase's e33, in C/m²": {"r²SCAN+rVV10": 0.28, "r²SCAN": 0.29, "PBEsol": 0.31, "LDA": 0.3, "methods_agree_on_the_sign": "yes"}, "the wurtzite phase's d33 with its plane clamped, in pm/V": {"r²SCAN+rVV10": 1.27, "r²SCAN": 1.26, "PBEsol": 1.46, "LDA": 1.36, "methods_agree_on_the_sign": "yes"}, "the wurtzite phase's thickness coupling kt², in %": {"r²SCAN+rVV10": 2.2, "r²SCAN": 2.1, "PBEsol": 2.4, "LDA": 2.4, "methods_agree_on_the_sign": "yes"}, "the wurtzite phase's C33, in GPa": {"r²SCAN+rVV10": -30, "r²SCAN": -29, "PBEsol": -29, "LDA": -30, "methods_agree_on_the_sign": "yes"}}, "r²SCAN+rVV10_structure_of_the_wurtzite_phase": {"cell_A": [[9.889, 0.0, 0.0], [0.0, 11.418, 0.0], [0.0, 0.0, 10.287]], "fractional_positions": {"Ga": "0.9994 0.0023 0.0002; 0.1652 0.2505 0.9987; 0.0013 0.1665 0.2516; 0.1558 0.4139 0.2473; 0.9934 0.9996 0.5018; 0.1598 0.2520 0.5019; 0.9998 0.1674 0.7502; 0.1635 0.4195 0.7532; 0.9984 0.5006 0.0003; 0.1645 0.7496 0.9999; 0.0030 0.6676 0.2516; 0.1576 0.9152 0.2469; 0.9928 0.4978 0.5019; 0.1579 0.7542 0.5021; 0.0003 0.6657 0.7499; 0.1634 0.9167 0.7558; 0.3320 0.0004 0.0048; 0.5003 0.2472 0.0042; 0.3296 0.1733 0.2483; 0.5081 0.4063 0.2527; 0.5068 0.2437 0.4980; 0.3312 0.1598 0.7537; 0.3319 0.5011 0.0106; 0.4942 0.7535 0.9951; 0.3284 0.6811 0.2492; 0.5031 0.9201 0.2470; 0.5071 0.7536 0.5060; 0.3272 0.6697 0.7514; 0.5003 0.9173 0.7540; 0.6686 0.0002 0.0000; 0.8344 0.2484 0.0007; 0.6702 0.1633 0.2503; 0.8361 0.4094 0.2514; 0.6749 0.9973 0.5008; 0.8336 0.2485 0.5008; 0.6691 0.1591 0.7505; 0.8393 0.4161 0.7520; 0.6682 0.4931 0.0013; 0.8408 0.7541 0.9984; 0.8392 0.9208 0.2509; 0.6788 0.5004 0.5038; 0.8345 0.7503 0.5042; 0.6728 0.6702 0.7547; 0.8362 0.9173 0.7513", "Y": "0.3324 0.9991 0.4871; 0.4998 0.4133 0.7422; 0.3277 0.5049 0.4734; 0.6669 0.6679 0.2380", "N": "0.0002 0.0049 0.1893; 0.1636 0.2510 0.1879; 0.9982 0.1638 0.4429; 0.1397 0.4078 0.4342; 0.0002 0.0018 0.6931; 0.1673 0.2507 0.6942; 0.0000 0.1672 0.9403; 0.1665 0.4178 0.9461; 0.9956 0.5017 0.1899; 0.1626 0.7506 0.1887; 0.9979 0.6630 0.4433; 0.1414 0.9104 0.4344; 0.0001 0.4996 0.6929; 0.1624 0.7535 0.6933; 0.0007 0.6655 0.9397; 0.1652 0.9168 0.9468; 0.3298 0.0031 0.2014; 0.5014 0.2435 0.1935; 0.3308 0.1894 0.4355; 0.5229 0.4081 0.4479; 0.3298 0.9949 0.7041; 0.5002 0.2244 0.6862; 0.3324 0.1665 0.9453; 0.4961 0.4154 0.9584; 0.3333 0.5018 0.2091; 0.4812 0.7629 0.1812; 0.3328 0.6974 0.4377; 0.5244 0.9101 0.4351; 0.3149 0.5102 0.6903; 0.5006 0.7499 0.6983; 0.3306 0.6661 0.9432; 0.5002 0.9200 0.9439; 0.6703 0.9994 0.1894; 0.8362 0.2457 0.1915; 0.6718 0.1615 0.4404; 0.8343 0.4130 0.4415; 0.6697 0.9950 0.6924; 0.8324 0.2492 0.6920; 0.6674 0.1665 0.9419; 0.8351 0.4140 0.9418; 0.6704 0.4789 0.1888; 0.8546 0.7618 0.1862; 0.6690 0.6652 0.4544; 0.8348 0.9145 0.4417; 0.6876 0.5094 0.6932; 0.8371 0.7530 0.6953; 0.6680 0.6668 0.9517; 0.8347 0.9188 0.9407"}}, "run_times": ["one phase's search with PET-MAD, and its r²SCAN+rVV10 relaxations in our DFT code (96 atoms): 141 s on 4 vCPUs (AMD EPYC).", "one phase's search with PET-MAD, and its r²SCAN+rVV10 relaxations in our DFT code (96 atoms): 112 s on 8 vCPUs (AMD EPYC).", "one phase's r²SCAN+rVV10 relaxations in our DFT code as a clamped film, with starts and steps from PET-MAD (96 atoms): 105 s on 8 vCPUs (AMD EPYC).", "r²SCAN+rVV10 relaxations and responses to fields and strains, for 1 phase, in our DFT code (96 atoms): 3,979 s on 16 vCPUs (AMD EPYC).", "the phases relaxed again in r²SCAN, in our DFT code, with steps from PET-MAD (96 atoms): 305 s on 8 vCPUs (Intel Xeon).", "r²SCAN relaxations and responses to fields and strains, for 1 phase, in our DFT code (96 atoms): 6,389 s on 16 vCPUs (AMD EPYC 9755).", "the phases relaxed again in PBEsol, in our DFT code, with steps from PET-MAD (96 atoms): 261 s on 8 vCPUs (Intel Xeon).", "PBEsol relaxations and responses to fields and strains, for 1 phase, in our DFT code (96 atoms): 2,878 s on 16 vCPUs (Intel Xeon).", "the phases relaxed again in LDA, in our DFT code, with steps from PET-MAD (96 atoms): 99 s on 8 vCPUs (Intel Xeon).", "LDA relaxations and responses to fields and strains, for 1 phase, in our DFT code (96 atoms): 2,306 s on 16 vCPUs (AMD EPYC 9R45).", "HSE06 single points in our DFT code, with a search for lower electronic states (96 atoms): 13 s on one H100."]}